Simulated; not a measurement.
{"formula": "CsF", "space_group": "Fm-3m", "property": "the elastic constants, and the bulk, shear and Young's moduli", "method": {"name": "small strains, starting from the crystal as relaxed in r²SCAN+rVV10", "program": "our DFT code", "run_in": "r²SCAN+rVV10", "as_run": ["Our DFT code strained the relaxed crystal, in r²SCAN+rVV10."], "in_general": "The cell is strained slightly along each independent direction, its atoms are relaxed, and the elastic constants are read from the stresses, in the ground state's own method and magnetic order. The moduli are Hill's means for a dense polycrystal at 0 K. They say how a perfect crystal gives at first, and nothing of when it yields or breaks. Our DFT code, VASP or ABINIT gives the forces and stresses, and our own scripts fit the constants to them. Outside our DFT code they also relax the atoms, and they correct VASP's stress for its cutoff."}, "notes": ["Our DFT code strained the relaxed crystal, in r²SCAN+rVV10."], "caution": "Some of these results are doubtful; see the notes after them.", "values": {"bulk_modulus_in_GPa": 29, "shear_modulus_in_GPa": 11, "Young's_modulus_in_GPa": 30}, "structure": {"cell": {"a": 5.949}, "sites": [["Cs", "4a", 0, 0, 0], ["F", "4b", 0.5, 0.5, 0.5]], "relaxed_in": "r²SCAN+rVV10", "starting_structure": "a measured one from the Crystallography Open Database"}, "notes_on_the_results": {"notes": ["Elastic constants in GPa (atoms relaxed under strains of about 1%): C₁₁ = 59.5, C₁₂ = 13.7, C₄₄ = 6.6.", "A polycrystal, by Hill's mean: bulk modulus 29.0 GPa, shear modulus 11.2 GPa, Young's modulus 29.8 GPa, Poisson's ratio 0.33. The crystal is so anisotropic that the mean is only a rough guide, since Reuss's and Voigt's bounds put the shear modulus between 9.3 and 13.1 GPa."]}, "run_times": {"this_calculation": ["Our DFT code, r²SCAN+rVV10 relaxation in a fixed cell for the elastic constants, 2 runs (2 atoms, 7×7×7 k-mesh, 1 step): 4 s each on 4 vCPUs (AMD EPYC)."]}}